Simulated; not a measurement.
{"formula": "In2AsP", "space_group": "I-42d", "property": "surface energy and band edges", "of": {"face": "(1 0 1)", "terminations": ["half a plane of As, with In at 0.67 Å beneath it as cut", "half a plane of As, with In at 0.73 Å beneath it as cut"]}, "method": {"name": "r²SCAN+rVV10 on a slab, with HSE06 for the band edges that are marked so", "program": "dft", "known_error": "In our tests on ten faces, ionisation energies were on average 0.4 eV off in HSE06 and 0.8 in r²SCAN, and up to 1.1 and 1.7 too low (MgO), and seven faces' affinities 0.3 and 0.4 eV off on average, and up to 0.9 and 1.2; the surface energy is untested."}, "notes": ["The cut leaves half of one plane on each side, and a face that ends in a whole plane can have very different values.", "The cut breaks 7.5 In–As (2.63 Å) and 2.5 In–P (2.55 Å) bonds per nm², for the two new faces together.", "The slab's two sides differ, so its energy and stress are their means, and any pair of numbers is in the order of the terminations.", "The slab is bare and stoichiometric. A learned potential (PET-OMat) chose its cut and starting positions, from which r²SCAN+rVV10 relaxed it, with its middle held. A reconstruction may have been missed."], "caution": "Some of these results are doubtful; see the notes after them.", "structure": {"cell": {"a": 5.984, "c": 11.958}, "sites": [["In", "8d", 0.2606, 0.25, 0.125], ["As", "4a", 0, 0, 0], ["P", "4b", 0, 0, 0.5]], "relaxed_in": "r²SCAN+rVV10", "starting_structure": "a calculated one from the Alexandria database", "slab": {"atoms": 64, "thickness_A": 21.4, "surface_cell": {"a": 5.98, "b": 13.37, "gamma": 90.0}}}, "values": {"mean_surface_energy_J_per_m2": 0.97, "ionisation_energy_eV": [4.81, 4.81], "electron_affinity_eV": [4.23, 4.23], "ionisation_energy_hse06_eV": [4.93, 4.93], "electron_affinity_hse06_eV": [4.02, 4.02], "mean_tensile_surface_stress_averaged_over_directions_N_per_m": 1.3, "outer_atoms_move_out_from_slab_middle_A": [{"As": -0.26}, {"As": -0.28}]}, "ground_state": {"method": "r²SCAN+rVV10", "program": "dft", "energy_above_hull_meV_per_atom": 2, "magnetic_order": "none"}, "notes_on_the_results": {"notes": ["Relaxing forms new As–P bonds of 2.39 Å.", "It moves In atoms by up to 1.3 Å, so the values are of a face that has rearranged, and may no longer end as it was cut.", "The remaining notes are on the crystal's structure and ground state.", "At its size, the gap in r²SCAN+rVV10 is typically 20 to 40% too narrow, by our tests, and can be under half the real one."]}, "run_times": {"this_property": ["The learned potential PET-OMat, first guess at the structure, which DFT may not use (8 atoms): 9 s on 4 vCPUs (AMD EPYC).", "The learned potential PET-OMat, screening and relaxations of candidate slabs, 3 runs (at most 128 atoms): from 65 s (1 face) to 5.8 min (13 faces) on 16 vCPUs, summing to 8.1 min.", "r²SCAN+rVV10 relaxation in a fixed cell, 6 runs (cell with vacuum): from 28 s (24 atoms, 16 k-points, 4 steps) to 2.0 min (64 atoms, 8 k-points, 7 steps) on 16 vCPUs (AMD EPYC), summing to 6.3 min.", "r²SCAN+rVV10 single point, 10 runs: from 21 s (24 atoms, 25 k-points, cell with vacuum) to 7.8 min (64 atoms, 50 k-points, cell with vacuum) on 16 vCPUs (AMD EPYC), summing to 16 min.", "r²SCAN+rVV10 single point, 5 runs: from 12 s (8 atoms, 128 k-points) to 50 s (24 atoms, 9 k-points, cell with vacuum) on 4 vCPUs (AMD EPYC), summing to 2.6 min.", "r²SCAN+rVV10 single point with band energies, 3 runs (cell with vacuum): from 51 s (32 atoms, 25 k-points, bands at 28 k-points) to 4.0 min (64 atoms, 15 k-points, bands at 22 k-points) on 16 vCPUs (AMD EPYC), summing to 6.0 min.", "r²SCAN+rVV10 single point with band energies, 2 runs (8 atoms, bands at 1 k-point): 8 s (75 k-points) and 10 s (5×5×5 k-mesh) on 4 vCPUs (AMD EPYC).", "HSE06 single point (8 atoms, 75 k-points): 15 s on 16 vCPUs (AMD EPYC).", "HSE06 single point, 3 runs (cell with vacuum): from 5.8 min (24 atoms, 9 k-points) to 47 min (48 atoms, 6 k-points) on 16 vCPUs (AMD EPYC), summing to 59 min.", "Together these used 26 vCPU-hours.", "These runs were for 3 cuts of its faces together."]}}